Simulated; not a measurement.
{"formula": "Ag3NbTe2S2", "space_group": "Cmm2", "property": "spin–orbit splittings at the band edges", "method": {"name": "r²SCAN with spin–orbit coupling", "program": "dft", "known_error": "In our tests on 11 semiconductors with no atom heavier than tellurium, r²SCAN's split-off energies were typically 5% under the measured ones (in Carrier and Wei, arXiv:cond-mat/0403409), while its gaps are usually too narrow, and its spin splittings have had only one test against measurement (Sakano et al., arXiv:1205.3005)."}, "notes": ["The bands, and so the gap, were made self-consistent with spin–orbit coupling, with no atom moved.", "Coordinates of k are in the reciprocal axes of the conventional cell.", "The remaining notes are on the crystal's structure and ground state.", "r²SCAN+rVV10 puts Cu's and Ag's filled d levels too high, so such a compound's gap is typically 0.6 to 1.1 eV too narrow, and can close."], "structure": {"cell": {"a": 8.4, "b": 9.036, "c": 6.126}, "sites": [["Ag", "2a", 0, 0, 0], ["Ag", "4c", 0.25, 0.25, 0.4954], ["Nb", "2a", 0, 0, 0.4981], ["Te", "4d", 0.267, 0, 0.7504], ["S", "4e", 0, 0.2091, 0.2779]], "relaxed_in": "r²SCAN+rVV10", "starting_structure": "a calculated one from the Open Quantum Materials Database"}, "values": {"r²SCAN_gap_without_the_coupling_eV": 1.25, "r²SCAN_gap_with_the_coupling_eV": 1.18, "valence_top_at": "near k = (0, 0.96, 0.5)", "conduction_bottom_at": "zone-boundary point k = (0, 0, 0.5)", "valence_spin_splitting_meV": 22, "valence_spin_splitting_coefficient_α_eV_Å": 0.39, "conduction_spin_splitting_meV": 0, "conduction_spin_splitting_coefficient_α_eV_Å": 0.07}, "ground_state": {"method": "r²SCAN+rVV10", "program": "dft", "energy_above_hull_meV_per_atom": 137, "magnetic_order": "none"}, "notes_on_the_results": {"notes": ["Without the coupling, neither edge is a threefold level that lies clear of the other bands, so no split-off energy is given.", "Spins at the valence edge: the band's two branches lie 22 meV apart. The edge lies 0.029 Å⁻¹ from the zone-boundary point k = (0, 1, 0.5), where time reversal makes them meet, and 4.8 meV higher than the band there. Near that point they part by 2αk, with a linear coefficient α of 0.39 eV Å along [0 1 0], 0.22 along [1 0 0], and next to nothing at right angles to both. The spins keep mostly to one axis, along [1 0 0]. Their component along it makes up 95% of their squared length, with each direction of k weighted by its splitting squared. But the spin–orbit field that splits the branches keeps less to one axis than the spins do, since they follow it more fully along some axes than along others. The field's share, which is the largest α² over the sum of α² along α's three principal axes, is 76%, and counts as the overall share. Rashba's pattern makes up 71% of the spins' squared length, with the same weights.", "Spins at the conduction edge: the band's two branches lie within 1 meV of each other. Near the zone-boundary point k = (0, 0, 0.5) they part by 2αk, with a linear coefficient α of 0.07 eV Å along [0 1 0], under 0.05 along [1 0 0], and next to nothing at right angles to both. The spins circle round the point at right angles to k, in Rashba's pattern. Their component along any one axis makes up at most 82% of their squared length, with each direction of k weighted by its splitting squared. Rashba's pattern makes up 88% of the spins' squared length, with the same weights."]}, "run_times": {"this_property": ["r²SCAN single point, 2 runs (8 atoms): 8 s (36 k-points) and 14 s (144 k-points) on 4 vCPUs (AMD EPYC).", "r²SCAN single point with band energies, 3 runs (8 atoms, 36 k-points): from 10 s (bands at 7 k-points) to 21 s (bands at 72 k-points) on 4 vCPUs (AMD EPYC), summing to 46 s.", "r²SCAN+SOC single point with band energies (8 atoms, 36 k-points, with a search for the band edges over many further k-points): 34 s on 16 vCPUs (AMD EPYC).", "Together these used 14 vCPU-minutes."]}}